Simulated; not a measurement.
{"formula": "ZnGa", "space_group": "P4/mmm", "property": "plasma frequency and Fermi velocity", "method": {"name": "r²SCAN", "program": "The DFT code and BoltzTraP2 26.3.1", "known_error": "In our tests on 28 metals, its plasma frequencies missed the measured ones by 13% in the median and were mostly too high, most of all in the magnets Fe and FeSn, at 1.7 and 2.6 times the measured."}, "notes": ["BoltzTraP2 interpolated the bands from 531 irreducible k-points. The sums over the Fermi surface are at 300 K, without spin–orbit coupling. The plasma frequency is Drude's, unscreened. All electrons are taken to have one mean free path λ, which isn't calculated. Correlations that make electrons heavier are left out."], "values": {"plasma_frequency_eV": 12.15, "rms_fermi_velocity_1e5_m_per_s": 16.9, "resistivity_times_mean_free_path_1e-16_ohm_m2": 5.85, "lowest_plasma_frequency_eV": 11.51, "highest_plasma_frequency_eV": 12.45, "resistivity_times_mean_free_path_along_best_axis_1e-16_ohm_m2": 5.56, "resistivity_times_mean_free_path_along_worst_axis_1e-16_ohm_m2": 6.52}, "structure": {"cell": {"a": 2.834, "c": 3.949}, "sites": [["Zn", "1a", 0, 0, 0], ["Ga", "1d", 0.5, 0.5, 0.5]], "relaxed_in": "r²SCAN", "starting_structure": "a calculated one from the Alexandria database"}, "ground_state": {"method": "r²SCAN", "program": "dft", "energy_above_hull_meV_per_atom": 104, "magnetic_order": "none"}, "notes_on_the_results": {"notes": ["The plasma frequency is 12.45 eV in the ab plane and 11.51 along c, with a root mean square of 12.15. On their own k-mesh, these sums have 0.31 states per eV and atom at the Fermi level.", "The resistivity times λ is 5.56 × 10⁻¹⁶ Ω m² in the ab plane and 6.52 along c, with a harmonic mean of 5.85.", "The remaining notes are on the crystal's structure and ground state.", "Another structure of this formula, one from Alexandria in space group Cmcm, lies 54 meV per atom below the crystal."]}, "run_times": {"this_property": ["r²SCAN single point with band energies, 3 runs (2 atoms, 1,372 k-points): from 6 s (bands at 320 k-points) to 8 s (bands at 205 k-points) on 4 vCPUs (Intel Xeon), summing to 21 s.", "BoltzTraP2, band interpolation and Boltzmann transport, 2 runs (2 atoms, 3 bands): 7 s (205 irreducible k-points) and 8 s (531 irreducible k-points) on 4 vCPUs (Intel Xeon).", "Together these used 2.4 vCPU-minutes."]}}